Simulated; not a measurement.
{"formula": "Ti3O3N2", "space_group": "Cm", "property": "piezoelectric response", "method": {"name": "r²SCAN, from the Berry phases and stresses of strained cells, the Born charges and the vibrations at Γ, at 0 K", "program": "dft", "known_error": "In our tests of r²SCAN on three crystals like wurtzite, d₃₃ was 2 to 20% from the measured one, and a soft crystal's coefficients, or those whose electrons' and atoms' parts largely cancel, can be much further off."}, "notes": ["The coefficients are the independent ones of one domain, in Voigt's notation, with x along a and y in the plane of a and b. e is for a held strain, and d for a free crystal. Both change sign in the inverted crystal.", "The remaining notes are on the crystal's structure and ground state.", "The gap in r²SCAN is typically 20 to 30% too narrow, by our tests."], "caution": "The crystal's structure or ground state is in some doubt; see the notes after the results.", "values": {"largest_longitudinal_e_C_per_m2": 1.34, "largest_longitudinal_d_pC_per_N": 4.4, "largest_shear_d_pC_per_N": 5.0, "size_of_hydrostatic_d_pC_per_N": 4.3, "largest_longitudinal_g_mV_m_per_N": 10.8, "largest_thickness_coupling_k2_percent": 1.4, "largest_shear_thickness_coupling_k2_percent": 0.8, "largest_clamped_film_e31f_C_per_m2": 0.72, "largest_harvesting_figure_GPa": 1.1, "e_C_per_m2": {"e11": -0.13, "e12": -0.01, "e13": 0.33, "e15": 0.08, "e24": 0.22, "e26": 0.09, "e31": 0.51, "e32": 0.91, "e33": 1.13, "e35": 0.39}, "d_pC_per_N": {"d11": -0.6, "d12": -0.3, "d13": 1.3, "d15": 1.1, "d24": 1.8, "d26": 1.7, "d31": 0.1, "d32": 1.3, "d33": 2.9, "d35": 4.7}, "elastic_constants_GPa": {"C11": 328, "C12": 160, "C13": 80.2, "C22": 363, "C23": 152, "C33": 329, "C44": 120, "C55": 84.3, "C66": 55.2, "C15": 7.7, "C25": -3.1, "C35": -3.4, "C46": 0.7}}, "structure": {"cell": {"a": 9.812, "b": 3.777, "c": 9.899, "beta": 90.57}, "sites": [["Ti", "2a", 0, 0, 0], ["Ti", "2a", 0.0079, 0, 0.3932], ["Ti", "2a", 0.0652, 0, 0.6951], ["Ti", "2a", 0.675, 0, 0.1936], ["Ti", "2a", 0.7204, 0, 0.4966], ["Ti", "2a", 0.73, 0, 0.8882], ["O", "2a", 0.1121, 0, 0.1842], ["O", "2a", 0.5503, 0, 0.0184], ["O", "2a", 0.6155, 0, 0.6898], ["O", "2a", 0.8186, 0, 0.3256], ["O", "2a", 0.909, 0, 0.8215], ["O", "2a", 0.9099, 0, 0.559], ["N", "2a", 0.1694, 0, 0.8663], ["N", "2a", 0.1708, 0, 0.5209], ["N", "2a", 0.5591, 0, 0.3649], ["N", "2a", 0.8192, 0, 0.0599]], "relaxed_in": "r²SCAN", "starting_structure": "a calculated one from the Alexandria database"}, "ground_state": {"method": "r²SCAN", "program": "dft", "energy_above_hull_meV_per_atom": 36, "magnetic_order": "none"}, "notes_on_the_results": {"notes": ["The longitudinal e is largest in size along (x, y, z) = (0.34, 0.00, 0.94), at +1.34 C/m². Of that, −0.31 comes from the electrons with the atoms held, and +1.65 from the atoms' shifts.", "A plate's most nearly longitudinal thickness vibration has a coupling k² of up to 1.4%, with the plate's normal along (x, y, z) = (0.49, 0.00, 0.87). Along it, the static permittivity with the cell held is 44.9, and the stiffness against stretching is 299 GPa. A shear thickness vibration's k² is up to 0.8%, with the normal along (x, y, z) = (0.87, 0.00, 0.49). Its motion is along (x, y, z) = (−0.41, 0.00, 0.91), with an e of 0.48 C/m² in size and a stiffness at zero field of 107 GPa. The static permittivity along that normal is 30.0.", "In a film that its substrate holds in the plane, the transverse coefficient e₃₁,f, which is the charge on its faces for a stretch in the plane, is up to 0.72 C/m² in size, with the film's normal along (x, y, z) = (−0.49, 0.00, 0.87). With that normal, e₃₁,f is +0.72 C/m² for a stretch along (x, y, z) = (0.87, 0.00, 0.49), against +0.58 for one across that. Of the +0.72, −0.30 comes from the electrons with the atoms held, and +1.02 from the atoms' shifts. The harvesting figure e₃₁,f²/ε is up to 1.1 GPa, with the normal along (x, y, z) = (−0.52, 0.00, 0.85), where the film's relative permittivity is 53.0.", "In size, the largest longitudinal d is 4.4 pC/N, along (x, y, z) = (0.42, 0.00, 0.91). The largest voltage coefficient g of a plate with electrodes on its faces, which is d over the free crystal's permittivity, both along its normal, is 10.8 mV m/N, along (x, y, z) = (0.57, 0.00, 0.82). The largest shear coefficient of any cut is 5.0 pC/N in size, with the field along (x, y, z) = (−0.14, 0.00, 0.99), and the shear in a plane that contains the field. The hydrostatic coefficient, which is the polarisation that an equal pressure on all sides gives, is 4.3 pC/N in size.", "The remaining notes are on the crystal's structure and ground state.", "Another structure of this formula, one from the Materials Project in space group Cm too but with its atoms arranged differently, lies 26 meV per atom below the crystal."]}, "run_times": {"this_property": ["r²SCAN DFPT Γ-point phonons, permittivity and Born charges with their ground state (16 atoms, 80 k-points, further k-points of its own for the field's response): 61 s on 16 vCPUs (AMD EPYC).", "r²SCAN single point with Berry-phase polarisation, 5 runs (16 atoms, 147 k-points): 25 to 41 s each on 4 vCPUs (AMD EPYC), summing to 2.7 min.", "r²SCAN single point with Berry-phase polarisation, 4 runs (16 atoms, 147 k-points): 12 to 16 s each on 16 vCPUs (AMD EPYC), summing to 55 s.", "Together these used 42 vCPU-minutes."]}}